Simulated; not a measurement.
{"step": "N2H4* → 2 NH2*", "face": "β-Mo₂N(001)", "about": "Part of a network of reactions for the thermal atomic layer deposition of Mo2N on itself. The slab was cut from the crystal at rev-vdW-DF2's lattice (a = 4.244, c = 7.987 Å), and is 10.3 Å thick, with its lowest 67% of atoms held and Mo and N outermost. In rev-vdW-DF2 it had the lowest surface energy of 12 endings with the film's own formula, of 8 low-index faces that aren't polar, each in its smallest cell. In rev-vdW-DF2's tests of this slab with Cl, CO and an adatom, a finer k-mesh than the energies' moved an energy of adsorption by up to 0.03 eV (1.3%), a wider cell (where the site was the same) by 0.01 eV (0.4%), and more held layers by 0.01 eV (0.6%), where the percentages are of those energies' mean size. In rev-vdW-DF2 3.5% of the bulk crystal's phonon modes are imaginary, down to 125i cm⁻¹, so it may distort, though this slab didn't. By that functional's static energies this ending would take up more N wherever the film is stable, so a lone fragment here binds to a face that would probably be partly covered. Vibrations are taken on a rigid slab, so by the reduced mass the stretch of a bond to one of its N, other than H's, can be a quarter or more too low. The film is taken to be this form of the crystal, though it may grow in another, or be amorphous.", "method": "Plane-wave PAW DFT in our DFT code. rev-vdW-DF2 made the structures and vibrations, from starts that learned potentials proposed, and r²SCAN+rVV10, optB88-vdW and RPBE are single points on those structures. optB88-vdW is close kin to rev-vdW-DF2, so their agreement shows little, and RPBE has no dispersion, so it binds large fragments too weakly. A star marks what is adsorbed. Each fragment is alone in its cell on a clean face, where a film that grows is crowded and rough. Energies are electronic, with no zero-point energy unless they say so. The slab is Mo72N36, with its lowest 72 atoms held, in a cell of 1.08 nm² by 27.5 Å, with a dipole correction. Its k-mesh is 2×2 shifted for structures and 3×3 shifted for energies, which are extrapolated from a Gaussian smearing of 0.2 eV. Each energy had a search for lower electronic states. rev-vdW-DF2's also tested for a magnet, and the other methods have spin only where it found one. Wavenumbers are with the slab held still, so by the reduced mass the stretch of a bond to one of its atoms is too low, by up to about half where that atom is much the lighter. Reactants and products are each at their lowest found, and apart, from runs that aren't among those timed here. Free molecules and solids were relaxed in rev-vdW-DF2 too, in cells and meshes of their own, and each method has one cutoff for them and the slab. Atoms count as bonded within 1.22 times the sum of their covalent radii plus 0.1 Å, and hollows of different stacking aren't told apart.", "search": "The learned potential PET-MAD began 18 scans and 40 guesses with the bonds half made, and refined the lowest, which it also tried at 24 other places. Another learned potential climbed from 32 copies of the lowest tops. DFT tried 1 of the lowest paths, and a lower one may exist. Moves between sites and conformers are taken to be faster than the step. One calculator jumped between all these structures, which is the likely cause of any warning on its trajectory's energy.", "known_errors": ["Against 15 barriers of small molecules on Ru, Rh, Ir and NiAl, derived from measurements (three are those of functionals that match molecular beams, one of them RPBE), the mean absolute error was 0.41 eV (46% of the mean size) in rev-vdW-DF2, 0.50 (55%) in r²SCAN+rVV10, 0.35 (39%) in optB88-vdW and 0.16 (18%) in RPBE. On average rev-vdW-DF2 put the 7 from the gas 0.56 eV (77%) too low, the 5 splittings on the surface 0.29 eV (31%) too low and the 3 recombinations 0.28 eV (22%) too high. In rev-vdW-DF2, 29 differences between them of over 0.2 eV (0.87 on average) were 58% off, and 86% had the right sign. So rev-vdW-DF2 missed our pass mark (0.2 eV and 25%, with differences under 50% off and 85% right in sign). RPBE met it. Trends between faces are barely tested. No measured case had a halogen, a precursor or a large ligand, or was on Mo or a silicide.", "A random 162 steps were searched again on PET-MAD alone, about three times as hard and from another seed. In rev-vdW-DF2 its top was over 0.1 eV lower (about 14% of a typical barrier) in 24, and that much higher in 11. Only 10 of the lower ones were converged saddles that lead to the products, and those were at most 0.5 eV lower.", "As a test of the program alone, VASP made r²SCAN+rVV10 single points on the same structures for 1099 steps of smaller fragments without spin. Its barriers differed from our DFT code's by a mean 0.004 eV (0.6% of their mean size), and by at most 0.03."], "outcome": "The top is a saddle that was converged on DFT's forces, with a negative curvature along its mode. DFT relaxations from its two sides gave the structures before and after it. Those could stop at 0.05 eV/Å, so either may be a shelf and no true minimum.", "top_above_the_reactants_eV": {"rev-vdW-DF2": 0.25, "r²SCAN+rVV10": 0.31, "optB88-vdW": 0.21, "RPBE": 0.24, "range": "0.10 eV, 40% of their mean size (0.10 eV without RPBE)"}, "top_above_the_free_molecule_eV": {"rev-vdW-DF2": -1.56, "r²SCAN+rVV10": -1.6, "optB88-vdW": -1.58, "RPBE": -0.6, "range": "1.00 eV, 75% of their mean size (0.04 eV without RPBE)", "signs": "agree"}, "reaction_energy_eV": {"rev-vdW-DF2": -2.21, "r²SCAN+rVV10": -2.37, "optB88-vdW": -2.28, "RPBE": -2.16, "range": "0.21 eV, 9% of their mean size (0.16 eV without RPBE)", "signs": "agree"}, "rates": {"about": "By transition-state theory, at kT/h over the highest in free energy of the top and the two sides, with no tunnelling, diffusion or count of equivalent paths. Where two fragments meet, a constant is per site, and is to be multiplied by both coverages. The adsorbate's atoms vibrate harmonically on a rigid slab, with imaginary modes and those under 50 cm⁻¹ raised to that, which understates the entropy of what is loosely bound.", "°C": [200, 300, 400], "forward": {"rev-vdW-DF2_zero_point_change_to_the_top_eV": -0.09, "rev-vdW-DF2_prefactor_over_the_top_at_300_°C_per_s": "1.5e+13", "log10_rate_constant_per_s": {"rev-vdW-DF2": [11.4, 11.8, 12.1], "r²SCAN+rVV10": [10.8, 11.2, 11.6], "optB88-vdW": [11.9, 12.2, 12.4], "RPBE": [11.6, 11.9, 12.2], "range": [1.1, 1.0, 0.8], "range_without_RPBE": [1.1, 1.0, 0.8]}}, "backward": {"rev-vdW-DF2_zero_point_change_to_the_top_eV": 0.0, "rev-vdW-DF2_prefactor_over_the_top_at_300_°C_per_s": "1.8e+13", "log10_rate_constant_per_s": {"rev-vdW-DF2": [-12.9, -8.3, -5.1], "r²SCAN+rVV10": [-15.3, -10.3, -6.8], "optB88-vdW": [-13.2, -8.6, -5.3], "RPBE": [-12.2, -7.8, -4.6], "range": [3.1, 2.5, 2.2], "range_without_RPBE": [2.4, 2.0, 1.7]}}, "from_the_gas": {"about": "Of an ideal gas that is trapped at every collision, and then either leaves or takes this step, on 15 sites a nm².", "collisions_per_site_and_s_at_10_Pa": [14000.0, 13000.0, 12000.0], "log10_chance_per_collision": {"rev-vdW-DF2": [0.0, 0.0, 0.0], "r²SCAN+rVV10": [0.0, 0.0, 0.0], "optB88-vdW": [0.0, 0.0, 0.0], "RPBE": [0.0, 0.0, -0.1], "range": [0.0, 0.0, 0.1], "range_without_RPBE": [0.0, 0.0, 0.0]}}}, "in_rev-vdW-DF2": {"apart": {"N2H4*": "N to 1 Mo (×2)", "NH2*": "N to 2 Mo"}, "along_the_path": {"before": {"eV_against_the_top_on_the_structures_mesh": -0.25, "parting_N1–N4_Å": 1.47, "bonded": "N to 1 Mo (×2)"}, "top": {"eV_against_the_top_on_the_structures_mesh": 0.0, "parting_N1–N4_Å": 1.76, "bonded": "N to 1 Mo (×2)"}, "after": {"eV_against_the_top_on_the_structures_mesh": -2.32, "parting_N1–N4_Å": 3.16, "bonded": "N to 1 Mo; N to 2 Mo"}}, "at_the_top": {"bonds_to_the_slab_Å": {"N1–Mo(s)": [2.19], "N4–Mo(s)": [2.18]}, "own_bonds_Å": {"N1–H2": 1.03, "N1–H3": 1.03, "N1–N4": 1.76, "N4–H5": 1.03, "N4–H6": 1.03}, "bader_charge_e": -0.16, "bader_charges_e": {"N1": -0.81, "H2": 0.36, "H3": 0.36, "N4": -0.8, "H5": 0.36, "H6": 0.36}, "work_function_eV": {"clean": 4.15, "with_it": 3.32}, "d_band_centre_of_the_bonded_atoms_when_clean_eV": -0.3, "largest_move_of_a_slab_atom_Å": 0.12, "wavenumbers_cm-1": "551i 95 143 194 377 416 498 524 884 959 978 1001 1442 1476 3284 3301 3397 3409", "structure_Å": "N1 0.00 0.00 1.88; H2 -0.23 -0.85 2.40; H3 -0.20 0.81 2.47; N4 1.76 0.02 1.80; H5 2.05 -0.82 2.32; H6 2.00 0.85 2.36; Mo(s) -0.63 0.12 -0.21; Mo(s) 2.28 0.13 -0.31"}}, "notes": ["No barrier was sought between the gas and its adsorbed state."], "run_times": ["a search for a fragment's poses with the learned potential PET-MAD (114 atoms): 225 s on 16 vCPUs (AMD EPYC).", "a search for a step's saddles with the learned potential PET-MAD (114 atoms): 1,523 s on 16 vCPUs (AMD EPYC).", "rev-vdW-DF2 search for a saddle and its ends in our DFT code, with the learned potential PET-MAD choosing the steps (114 atoms): 2,324 s on 16 vCPUs (Intel Xeon).", "rev-vdW-DF2 relaxation of a slab in our DFT code (108 atoms): 56 s on 16 vCPUs (AMD EPYC).", "rev-vdW-DF2 single point on a slab in our DFT code, with a search for lower electronic states, 3 runs (108 to 114 atoms): 31 to 1,487 s each on 16 vCPUs (AMD EPYC, Intel Xeon).", "r²SCAN+rVV10 single point on a slab in our DFT code, with a search for lower electronic states, 2 runs (108 to 114 atoms): 227 to 550 s each on 16 vCPUs (AMD EPYC, Intel Xeon).", "optB88-vdW single point on a slab in our DFT code, with a search for lower electronic states, 2 runs (108 to 114 atoms): 95 to 127 s each on 16 vCPUs (Intel Xeon).", "RPBE single point on a slab in our DFT code, with a search for lower electronic states, 2 runs (108 to 114 atoms): 84 to 122 s each on 16 vCPUs (Intel Xeon).", "searches for saddles and their ends with a learned potential, and not DFT (114 atoms): 23 s on one shared H100.", "rev-vdW-DF2 force constants of an adsorbate by finite differences in our DFT code (114 atoms): 1,706 s on 16 vCPUs (Intel Xeon)."]}